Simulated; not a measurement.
{"formula": "Y4MnOS6", "space_group": "P6_3mc", "property": "phonon spectrum", "method": {"name": "harmonic phonons by finite displacements in r²SCAN", "program": "Our DFT code for the forces and phonopy 4.13 for the interpolation, with our own scripts for the force constants and sums", "known_error": "In our tests of r²SCAN, 11 of 136 crystals with a measured structure had an imaginary mode, and in 7 crystals whose lowest mode was at 20i to 73i cm⁻¹, VASP's lay within 9 cm⁻¹ of it."}, "notes": ["The LO–TO splitting is from Born charges and ε∞ found by perturbation theory in our DFT code with PBEsol+U, on the crystal as relaxed in PBEsol+U, with a U of 3.9 eV on Mn, so the longitudinal modes and the highest frequency are less sure than the rest.", "The optical frequencies at Γ are without the shift of the longitudinal modes.", "The zone's boundary is listed only where a wave doubles the cell.", "Wavevectors q are in the reciprocal axes of the conventional cell.", "The remaining notes are on the crystal's structure and ground state.", "r²SCAN can choose the wrong magnetic order, or give one to a crystal that really has none."], "caution": "Some of these results are doubtful; see the notes after them.", "values": {"has_imaginary_modes": null, "highest_frequency_cm-1": 462, "optical_frequencies_at_gamma_cm-1": [20, 20, 65, 78, 78, 89, 89, 92, 94, 102, 102, 102, 113, 113, 119, 119, 126, 126, 149, 157, 157, 165, 175, 175, 182, 182, 183, 184, 197, 203, 203, 204, 206, 206, 210, 210, 220, 220, 223, 224, 227, 227, 241, 247, 247, 249, 249, 254, 254, 263, 263, 267, 269, 276, 276, 280, 281, 281, 298, 299, 301, 301, 328, 425, 425, 429, 429, 432, 433], "highest_longitudinal_frequency_at_gamma_cm-1": 462, "frequencies_at_zone_boundary_cm-1": {"M": [8, 37, 38, 48, 57, 64, 75, 78, 81, 84, 85, 95, 105, 109, 112, 114, 116, 117, 122, 122, 132, 142, 149, 158, 167, 176, 177, 181, 188, 188, 194, 195, 198, 199, 205, 206, 210, 210, 211, 214, 222, 224, 225, 227, 235, 237, 240, 248, 251, 253, 254, 258, 262, 266, 271, 273, 279, 281, 283, 284, 296, 297, 305, 309, 319, 319, 421, 428, 431, 432, 435, 454], "L": [19, 19, 39, 39, 74, 74, 86, 86, 91, 91, 103, 103, 108, 108, 120, 120, 127, 127, 127, 127, 133, 133, 151, 151, 155, 155, 171, 171, 185, 185, 194, 194, 200, 200, 203, 203, 211, 211, 212, 212, 226, 226, 231, 231, 234, 234, 235, 235, 248, 248, 254, 254, 267, 267, 273, 273, 278, 278, 286, 286, 288, 288, 289, 289, 331, 331, 426, 426, 428, 428, 453, 453], "A": [36, 36, 36, 36, 71, 71, 71, 71, 79, 79, 106, 106, 106, 106, 120, 120, 123, 123, 123, 123, 126, 126, 152, 152, 165, 165, 165, 165, 173, 173, 192, 192, 192, 192, 210, 210, 210, 210, 226, 226, 234, 234, 234, 234, 244, 244, 244, 244, 245, 245, 261, 261, 263, 263, 269, 269, 269, 269, 288, 288, 288, 288, 291, 291, 329, 329, 426, 426, 426, 426, 455, 455]}, "dispersion_cm-1": {"(ζ, 0, 0)": {"ζ = 0": [0, 0, 0, 20, 20, 65, 78, 83, 89, 89, 92, 94, 102, 102, 102, 113, 113, 119, 119, 126, 126, 149, 157, 157, 165, 175, 175, 182, 183, 184, 195, 197, 203, 203, 204, 206, 210, 210, 220, 220, 223, 223, 224, 227, 241, 245, 247, 249, 249, 254, 254, 263, 263, 267, 269, 270, 276, 280, 281, 281, 298, 299, 299, 301, 309, 328, 425, 429, 429, 432, 433, 449], "ζ = 1/4*": [15, 27, 30, 35, 53, 60, 74, 75, 85, 87, 89, 94, 98, 107, 111, 115, 115, 115, 117, 126, 130, 145, 152, 166, 171, 171, 175, 182, 182, 188, 196, 198, 199, 199, 199, 207, 208, 211, 214, 220, 221, 224, 227, 229, 241, 242, 242, 244, 249, 256, 257, 258, 261, 270, 273, 274, 275, 279, 279, 282, 296, 299, 303, 304, 314, 325, 422, 429, 432, 432, 433, 452], "ζ = 1/2": [8, 37, 38, 48, 57, 64, 75, 78, 81, 84, 85, 95, 105, 109, 112, 114, 116, 117, 122, 122, 132, 142, 149, 158, 167, 176, 177, 181, 188, 188, 194, 195, 198, 199, 205, 206, 210, 210, 211, 214, 222, 224, 225, 227, 235, 237, 240, 248, 251, 253, 254, 258, 262, 266, 271, 273, 279, 281, 283, 284, 296, 297, 305, 309, 319, 319, 421, 428, 431, 432, 435, 454]}, "(ζ, ζ, 0)": {"ζ = 0": [0, 0, 0, 20, 20, 65, 78, 83, 89, 89, 92, 94, 102, 102, 102, 113, 113, 119, 119, 126, 126, 149, 157, 157, 165, 175, 175, 182, 183, 184, 195, 197, 203, 203, 204, 206, 210, 210, 220, 220, 223, 223, 224, 227, 241, 245, 247, 249, 249, 254, 254, 263, 263, 267, 269, 270, 276, 280, 281, 281, 298, 299, 299, 301, 309, 328, 425, 429, 429, 432, 433, 449], "ζ = 1/3*": [25, 39, 39, 48, 64, 64, 71, 71, 78, 86, 86, 93, 101, 111, 111, 118, 122, 122, 123, 124, 124, 141, 154, 154, 163, 178, 180, 180, 189, 189, 195, 195, 199, 199, 200, 205, 208, 208, 216, 220, 222, 222, 225, 225, 236, 238, 243, 243, 248, 248, 259, 259, 260, 268, 268, 269, 280, 281, 285, 285, 296, 298, 308, 308, 319, 319, 421, 431, 431, 434, 434, 452], "ζ = 1/2": [8, 37, 38, 48, 57, 64, 75, 78, 81, 84, 85, 95, 105, 109, 112, 114, 116, 117, 122, 122, 132, 142, 149, 158, 167, 176, 177, 181, 188, 188, 194, 195, 198, 199, 205, 206, 210, 210, 211, 214, 222, 224, 225, 227, 235, 237, 240, 248, 251, 253, 254, 258, 262, 266, 271, 273, 279, 281, 283, 284, 296, 297, 305, 309, 319, 319, 421, 428, 431, 432, 435, 454]}, "(0, 0, ζ)": {"ζ = 0": [0, 0, 0, 20, 20, 65, 78, 78, 89, 89, 92, 94, 102, 102, 102, 113, 113, 119, 119, 126, 126, 149, 157, 157, 165, 175, 175, 182, 182, 183, 184, 203, 203, 204, 206, 206, 210, 210, 219, 220, 220, 224, 227, 227, 241, 247, 247, 249, 249, 254, 254, 263, 263, 267, 269, 276, 276, 276, 281, 281, 289, 299, 301, 301, 312, 328, 425, 425, 429, 429, 433, 462], "ζ = 1/4*": [26, 26, 30, 30, 68, 68, 69, 76, 84, 84, 88, 100, 105, 105, 110, 111, 111, 122, 122, 123, 123, 140, 161, 161, 167, 169, 169, 170, 180, 187, 187, 189, 198, 198, 207, 207, 214, 214, 214, 228, 228, 229, 229, 229, 242, 242, 245, 248, 248, 251, 257, 260, 265, 265, 268, 270, 274, 274, 284, 284, 292, 293, 296, 296, 317, 332, 425, 425, 428, 428, 442, 461], "ζ = 1/2": [36, 36, 36, 36, 71, 71, 71, 71, 79, 79, 106, 106, 106, 106, 120, 120, 123, 123, 123, 123, 126, 126, 152, 152, 165, 165, 165, 165, 173, 173, 192, 192, 192, 192, 210, 210, 210, 210, 226, 226, 234, 234, 234, 234, 244, 244, 244, 244, 245, 245, 261, 261, 263, 263, 269, 269, 269, 269, 288, 288, 288, 288, 291, 291, 329, 329, 426, 426, 426, 426, 455, 455]}}, "density_of_states": {"bin_width_cm-1": 25, "percent_of_modes": [1, 4, 3, 7, 10, 5, 7, 10, 9, 12, 10, 10, 2, 2, 0, 0, 2, 5, 2], "percent_imaginary": "<0.1"}, "mean_frequency_cm-1": null, "zero_point_energy_meV_per_atom": null, "vibrational_entropy_J_per_K_mol_atoms": null, "isochoric_heat_capacity_J_per_K_mol_atoms": null}, "structure": {"cell": {"a": 9.089, "c": 6.547}, "sites": [["Y", "2b", "1/3", "2/3", 0], ["Y", "6c", 0.2001, 0.7999, 0.4685], ["Mn", "2a", 0, 0, 0.2978], ["O", "2b", "1/3", "2/3", 0.3418], ["S", "6c", 0.1274, 0.8726, 0.0728], ["S", "6c", 0.4663, 0.5337, 0.745]], "relaxed_in": "r²SCAN", "starting_structure": "a guess, made by putting other elements into another crystal's structure, and relaxing or resizing it with learned potentials"}, "ground_state": {"method": "r²SCAN", "program": "our DFT code", "energy_above_hull_meV_per_atom": 53, "magnetic_order": "antiferromagnetic"}, "notes_on_the_results": {"notes": ["The force constants are from frozen waves at 4 distinct wavevectors, on a superlattice that is at least 13 Å across. One more wave was calculated, where the interpolation was imaginary.", "It isn't settled whether any mode is imaginary. The lowest calculated mode is 8i cm⁻¹ at q = (1/2, 0, 1/4). That mode's stiffness is within the calculation's noise of zero. It has 78% of its kinetic energy on Y and 21% on S, and moves the atoms mostly perpendicular to c. Y moves furthest.", "The sums over the modes don't count as values, since they need every mode to be real, which is in doubt. With every imaginary mode taken as a real one of the same size, the sums over the zone give a mean frequency of 207 cm⁻¹, a zero-point energy of 38.5 meV per atom, and at 298 K an entropy of 30.3 and a heat capacity of 22.6 J/(K·mol of atoms). The lowest gap in the spectrum runs from 333 to 421 cm⁻¹.", "The forces are those of its calculated antiferromagnetic order at 0 K.", "The dispersion's lines are in the reciprocal axes of the conventional cell, and run from Γ up to the wave that doubles the primitive cell. A point with * is interpolated, which is least sure for the lowest branches, and can make a real mode imaginary. At ζ = 0 the longitudinal modes have their shift for that direction. Here the interpolation may well make the lowest modes too soft.", "The remaining notes are on the crystal's structure and ground state.", "Without a U, the gap in r²SCAN of a compound with moments on an open d shell can be several times too narrow."]}, "run_times": {"this_property": ["Our DFT code, r²SCAN single point, 92 runs (spin-polarised): from 26 s (24 atoms, 72 k-points) to 3.7 min (96 atoms, 16 k-points) on 16 vCPUs (AMD EPYC), summing to 2.4 h.", "Our DFT code, PBEsol+U single point (24 atoms, 36 k-points, spin-polarised): 22 s on 4 vCPUs (AMD EPYC).", "Our DFT code, PBEsol+U single point (24 atoms, 150 k-points, spin-polarised): 25 s on 16 vCPUs (AMD EPYC).", "Our DFT code, PBEsol+U relaxation (24 atoms, 36 k-points, spin-polarised, 6 steps): 20 s on 16 vCPUs (AMD EPYC).", "Our DFT code, PBEsol+U single point with band energies, 2 runs (24 atoms, 150 k-points, spin-polarised): 49 s (bands at 58 k-points) and 55 s (bands at 73 k-points) on 16 vCPUs (AMD EPYC).", "Our DFT code, PBEsol+U DFPT permittivity and Born charges with their ground state (24 atoms, 36 k-points, further k-points of its own for the field's response, spin-polarised): 55 s on 16 vCPUs (AMD EPYC).", "phonopy, phonon spectrum and thermal properties from given force constants (24 atoms): 4 s on 4 vCPUs (AMD EPYC).", "phonopy, phonon density of states from given force constants (24 atoms): 2 s on 4 vCPUs (AMD EPYC).", "phonopy, phonon dispersion from given force constants (24 atoms): 2 s on 4 vCPUs (AMD EPYC).", "Together these used 40 vCPU-hours."]}}